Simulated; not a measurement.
{"formula": "Sr3Zn8Ga3", "space_group": "C2/m", "property": "electric field gradients and quadrupole couplings", "method": {"name": "r²SCAN", "program": "dft", "known_error": "In our tests on 74 crystals, 83 quadrupole couplings of various elements lay typically 10% from the measured ones, and within 25% four times in five, though small ones can be far off."}, "notes": ["The gradients are for atoms at rest. Vzz is the tensor's principal value of largest size. A coupling is the size of eQVzz/h, for the isotope's tabulated quadrupole moment Q (Stone, IAEA, INDC(NDS)-0833, 2021). A site's number counts its element's sites in the structure's order."], "caution": "Some of these results are doubtful; see the notes after them.", "structure": {"cell": {"a": 16.179, "b": 4.47, "c": 9.406, "beta": 124.79}, "sites": [["Sr", "2a", 0, 0, 0], ["Sr", "4i", 0.3026, 0, 0.3028], ["Zn", "4i", 0.1323, 0, 0.8518], ["Zn", "4i", 0.1389, 0, 0.4148], ["Zn", "4i", 0.3376, 0, 0.9845], ["Zn", "4i", 0.4994, 0, 0.2934], ["Ga", "2c", 0, 0, 0.5], ["Ga", "4i", 0.3385, 0, 0.703]], "relaxed_in": "r²SCAN", "starting_structure": "a calculated one from the Alexandria database"}, "values": {"sites": {"Sr1": {"Vzz_1e21_V_per_m2": -2.86, "asymmetry": 0.11, "isotope": "87Sr", "quadrupole_coupling_size_MHz": 21.1, "highest_NQR_line_MHz": 3.51}, "Sr2": {"Vzz_1e21_V_per_m2": -2.18, "asymmetry": 0.99, "isotope": "87Sr", "quadrupole_coupling_size_MHz": 16.1, "highest_NQR_line_MHz": 2.46}, "Zn1": {"Vzz_1e21_V_per_m2": 3.81, "asymmetry": 0.63, "isotope": "67Zn", "quadrupole_coupling_size_MHz": 11.3, "highest_NQR_line_MHz": 3.16}, "Zn2": {"Vzz_1e21_V_per_m2": 2.21, "asymmetry": 0.78, "isotope": "67Zn", "quadrupole_coupling_size_MHz": 6.53, "highest_NQR_line_MHz": 1.79}, "Zn3": {"Vzz_1e21_V_per_m2": 2.81, "asymmetry": 0.55, "isotope": "67Zn", "quadrupole_coupling_size_MHz": 8.28, "highest_NQR_line_MHz": 2.36}, "Zn4": {"Vzz_1e21_V_per_m2": -2.72, "asymmetry": 0.59, "isotope": "67Zn", "quadrupole_coupling_size_MHz": 8.04, "highest_NQR_line_MHz": 2.28}, "Ga1": {"Vzz_1e21_V_per_m2": -4.83, "asymmetry": 0.12, "Vzz_axis": "at 46° to its shortest bond (to Zn)", "isotope": "69Ga", "quadrupole_coupling_size_MHz": 20.0, "highest_NQR_line_MHz": 10.0}, "Ga2": {"Vzz_1e21_V_per_m2": 3.52, "asymmetry": 0.22, "Vzz_axis": "at 72° to its shortest bond (to Zn)", "isotope": "69Ga", "quadrupole_coupling_size_MHz": 14.6, "highest_NQR_line_MHz": 7.34}}}, "ground_state": {"method": "r²SCAN", "program": "dft", "energy_above_hull_meV_per_atom": 78, "magnetic_order": "none"}, "notes_on_the_results": {"notes": ["By Löwdin's projections, Ga1's p orbital along the axis of Vzz holds 1.06 electrons, and the two across it 1.02 each on average; Ga2's p orbital along the axis of Vzz holds 0.95 electrons, and the two across it 1.04 each on average. These counts move charge from anions to cations, so they compare only between sites with like neighbours, and to about 0.03 electron. In our tests an imbalance of under 0.2 electron followed the gradient poorly.", "At Sr1, Sr2, Zn1, Zn2, Zn3 and Zn4, a coarser mesh of k-points may change the gradient by up to a quarter, or by 0.04 × 10²¹ V/m² where it is small.", "Where the asymmetry is near 1, Vzz's sign and axis say little."]}, "run_times": {"this_property": ["r²SCAN single point with electric field gradients, 2 runs (14 atoms): 19 s (324 k-points) and 31 s (675 k-points) on 16 vCPUs (AMD EPYC).", "r²SCAN single point (14 atoms, 324 k-points): 27 s on 16 vCPUs (AMD EPYC).", "Together these used 21 vCPU-minutes."]}}